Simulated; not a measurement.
{"formula": "Pt5GeSb", "space_group": "P4/mmm", "property": "electric field gradients and quadrupole couplings", "method": {"name": "r²SCAN", "program": "dft", "known_error": "These runs use's own PAW data, which differ from the ground state's."}, "notes": ["The gradients are for atoms at rest. Vzz is the tensor's principal value of largest size. A coupling is the size of eQVzz/h, for the isotope's tabulated quadrupole moment Q (Stone, IAEA, INDC(NDS)-0833, 2021). A site's number counts its element's sites in the structure's order.", "Spin–orbit coupling is left out, which can move the gradients at and beside Pt and Sb. In our tests it moved some heavy elements' by next to nothing, and Bi's in Bi₂Se₃ by over half."], "caution": "Some of these results are doubtful; see the notes after them.", "values": {"sites": {"Pt1": {"Vzz_1e21_V_per_m2": -15.1, "asymmetry": 0.0, "Vzz_axis": "along c"}, "Pt2": {"Vzz_1e21_V_per_m2": -9.35, "asymmetry": 0.52, "Vzz_axis": "at right angles to c"}, "Ge": {"Vzz_1e21_V_per_m2": 1.04, "asymmetry": 0.0, "isotope": "73Ge", "quadrupole_coupling_size_MHz": 4.91, "highest_NQR_line_MHz": 0.818}, "Sb": {"Vzz_1e21_V_per_m2": 4.97, "asymmetry": 0.0, "isotope": "121Sb", "quadrupole_coupling_size_MHz": 65.2, "highest_NQR_line_MHz": 19.6}}}, "structure": {"cell": {"a": 3.996, "c": 7.267}, "sites": [["Pt", "1a", 0, 0, 0], ["Pt", "4i", 0, 0.5, 0.2894], ["Ge", "1b", 0, 0, 0.5], ["Sb", "1c", 0.5, 0.5, 0]], "relaxed_in": "r²SCAN", "starting_structure": "a calculated one, made by putting other elements into a structure from the Materials Project or the Crystallography Open Database and relaxing it with the learned potential PET-OMat"}, "ground_state": {"method": "r²SCAN", "program": "dft", "energy_above_hull_meV_per_atom": 56, "magnetic_order": "none"}, "notes_on_the_results": {"notes": ["By Löwdin's projections in the DFT code, Pt1's d orbitals hold 9.15 electrons, and dxy + dx²−y² − (dxz + dyz)/2 − dz² is −0.03, with z along the axis of Vzz; Pt2's d orbitals hold 9.07 electrons, and dxy + dx²−y² − (dxz + dyz)/2 − dz² is +0.10, with z along the axis of Vzz. These counts move charge from anions to cations, so they compare only between sites with like neighbours, and to about 0.03 electron. A positive imbalance makes Vzz more positive, but uneven p orbitals, which aren't counted, often outweigh it.", "The gradient at Pt1 and Pt2 is what is left of large parts that cancel.", "At Ge and Sb, a coarser mesh of k-points may change the gradient by up to a quarter, or by 0.04 × 10²¹ V/m² where it is small.", "We haven't compared a gradient at Pt1 and Pt2 with measurement, so the known error doesn't cover it."]}, "run_times": {"this_property": ["r²SCAN single point with electric field gradients (7 atoms, 3,388 k-points): 61 s on 4 vCPUs (Intel Xeon).", "r²SCAN single point with electric field gradients on a coarser k-mesh as a check (7 atoms, 1,536 k-points): 43 s on 4 vCPUs (Intel Xeon).", "r²SCAN single point (7 atoms, 810 k-points): 20 s on 4 vCPUs (AMD EPYC).", "Together these used 8.3 vCPU-minutes."]}}